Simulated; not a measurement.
{"material": "amorphous Al₆₇Sc₃₃ oxide", "family": "amorphous high-κ oxides", "design": {"base": "Al", "second": "Sc", "second_percent": 33, "third": null, "third_percent": 0, "fourth": null, "fourth_percent": 0, "nitrogen": 0}, "nominal_atomic_percent": {"Al": 26.8, "O": 60.0, "Sc": 13.2}, "method": "One cell of this glass, which learned potentials quenched from the melt and DFT then relaxed. One cell's values scatter about the glass's. Springs kept the hot anions from pairing. So fast a quench leaves more disorder than a real glass has, and the composition may really crystallise or unmix. VASP then calculated the cells in r²SCAN+rVV10 at one k-point, without spin. A cell counts as relaxed if no force is over 0.15 eV/Å. A learned potential proposes how the ions follow a strain or a field, and directions in which it slides are pinned. That can leave one cell's modulus a fifth too high. The moduli are Voigt's averages, an upper bound. Neighbours are counted within 1.32 times the cation's usual distance to its three nearest anions, and their means are over the cations. The mean bond length averages each kind of bond's median. The formation energy is from the elements' crystals and molecules, whose runs had their own cutoff and k-meshes, with no correction. The electrons' responses are plain r²SCAN's. The spectrum is of independent electrons on a finer mesh, with the empty bands raised by HSE06's shift. Tauc's line is fitted where α is 30,000 to 200,000 per cm, and no gap is given where it ends well below the cells' lowest transitions. The index is at 633 nm, from ε∞ in a finite field, with that spectrum's dispersion.", "check_against_measurements": {"summary": "Against measurements on dense films and bulk glasses of oxides and oxynitrides, this method's mean error, and its root-mean-square error in a change, were: density 1% low and 5% (45 cases); Young's modulus 18% low and 21% (29 cases); index 1% high and 3% (34 cases); dielectric constant κ 3% low and 37% (76 cases); Tauc gap 13% low and 23% (31 cases, and 1 with no value). Over amorphous materials of all sorts, they were 1% high and 2% for 50 bond lengths, and 1% high and 13% for 53 coordination numbers. No formation energy or thermal conductivity was compared.", "properties": {"density": {"bar": "met", "least_change_taken_as_resolved": "12%"}, "Young's modulus": {"bar": "missed, with an error in a change of 21% (23% among films), against a bar of 11% and 64% for predicting no change", "least_change_taken_as_resolved": "26%"}, "refractive index": {"bar": "missed, with an error in a change of 4.1% among films, against a bar of 3.5% and 19% for predicting no change", "least_change_taken_as_resolved": "7%"}, "dielectric constant κ": {"bar": "missed, with an error in a change of 37% (45% among films), against a bar of 15% and 90% for predicting no change", "least_change_taken_as_resolved": "57%"}, "Tauc gap": {"bar": "missed, with an error in a change of 23%, against a bar of 9% and 39% for predicting no change", "least_change_taken_as_resolved": "26%"}, "mean bond length": {"bar": "missed, with an error in a change of 2.7% among films, against a bar of 2% and 22% for predicting no change", "least_change_taken_as_resolved": "4%"}, "mean coordination number": {"bar": "missed, with an error in a change of 13% (15% among films), against a bar of 10% and 69% for predicting no change", "least_change_taken_as_resolved": "17%"}}}, "atoms_in_the_cell": {"Al": 27, "O": 60, "Sc": 13}, "density_g_per_cm3": 3.428, "youngs_modulus_gpa": 152.079, "mean_coordination": 5.1, "mean_bond_length_angstrom": 1.932, "formation_energy_ev_per_atom": -3.429, "bulk_modulus_gpa": 110.685, "shear_modulus_gpa": 59.827, "failures": [], "structure_from_the_learned_potential": {"cubic_cell_side_angstrom": 10.332, "positions_angstrom": {"Al": [[9.729, 2.044, 4.411], [0.655, 3.434, 1.811], [1.678, 5.896, 5.85], [10.034, 0.494, 7.616], [1.625, 0.538, 5.559], [4.446, 7.211, 6.61], [2.173, 9.067, 1.091], [3.161, 3.238, 6.108], [2.875, 8.351, 4.255], [5.407, 3.099, 4.181], [10.024, 5.907, 8.167], [1.813, 1.239, 2.562], [5.201, 6.745, 3.435], [8.022, 2.41, 2.172], [4.629, 1.289, 1.621], [6.651, 0.254, 4.139], [7.474, 8.951, 6.616], [8.127, 7.475, 4.031], [0.616, 0.665, 10.135], [0.049, 3.427, 6.687], [6.417, 9.152, 1.698], [5.863, 4.346, 7.13], [2.968, 4.329, 3.173], [1.1, 5.715, 0.39], [5.982, 2.016, 8.973], [5.377, 9.363, 8.828], [7.889, 0.065, 10.153]], "O": [[2.335, 8.042, 2.613], [4.126, 4.998, 10.11], [6.843, 3.421, 3.111], [4.136, 8.806, 7.377], [4.243, 3.665, 7.417], [1.581, 7.64, 5.191], [4.427, 2.841, 2.515], [8.991, 5.973, 3.184], [7.649, 1.419, 9.046], [9.564, 3.017, 2.831], [5.196, 0.7, 8.081], [3.115, 0.274, 1.811], [4.362, 5.465, 2.542], [9.377, 3.597, 5.257], [2.871, 1.579, 6.241], [6.397, 3.976, 5.544], [10.292, 6.815, 1.172], [4.917, 7.79, 9.61], [5.135, 2.219, 0.179], [8.267, 1.096, 3.896], [6.23, 9.584, 5.588], [2.307, 7.457, 0.082], [0.457, 9.61, 1.248], [8.194, 7.562, 5.826], [1.828, 5.411, 4.159], [0.28, 7.726, 8.294], [2.926, 6.433, 7.126], [1.85, 2.873, 3.192], [5.884, 0.395, 2.491], [8.48, 0.966, 1.262], [7.648, 3.561, 0.796], [1.028, 1.845, 1.062], [8.923, 9.892, 6.637], [1.86, 4.858, 1.704], [0.015, 6.1, 6.414], [8.074, 8.773, 0.839], [10.059, 4.306, 0.506], [6.737, 6.34, 4.023], [1.22, 5.375, 9.028], [4.278, 7.379, 4.828], [9.415, 4.212, 7.913], [8.673, 6.379, 9.382], [1.711, 4.114, 6.602], [3.897, 3.922, 4.71], [6.508, 5.934, 0.674], [1.142, 9.798, 6.956], [5.519, 1.492, 4.861], [7.427, 8.996, 3.284], [5.659, 6.12, 7.335], [0.147, 1.839, 8.765], [9.546, 10.028, 9.319], [9.793, 8.309, 3.903], [5.175, 7.972, 2.149], [6.921, 8.61, 8.235], [0.649, 0.676, 3.856], [2.065, 9.94, 9.715], [6.636, 3.662, 8.536], [0.168, 1.666, 6.131], [3.007, 9.969, 4.791], [6.078, 9.989, 0.069]], "Sc": [[4.152, 6.759, 0.787], [7.908, 4.619, 4.389], [5.544, 4.065, 1.086], [9.292, 9.881, 2.672], [6.6, 6.711, 9.114], [4.52, 0.311, 6.176], [0.666, 6.776, 3.189], [10.164, 8.186, 6.133], [3.056, 4.893, 8.492], [8.488, 5.528, 1.12], [8.758, 3.102, 9.402], [2.196, 8.491, 8.361], [9.69, 8.158, 10.113]]}}, "structure_relaxed_by_dft": {"cubic_cell_side_angstrom": 10.326, "positions_angstrom": {"Al": [[9.726, 2.05, 4.406], [0.667, 3.425, 1.809], [1.678, 5.896, 5.841], [10.024, 0.489, 7.613], [1.62, 0.541, 5.561], [4.444, 7.213, 6.607], [2.169, 9.056, 1.088], [3.161, 3.238, 6.105], [2.869, 8.351, 4.247], [5.41, 3.102, 4.175], [10.018, 5.902, 8.16], [1.824, 1.23, 2.571], [5.193, 6.745, 3.439], [8.024, 2.402, 2.173], [4.631, 1.289, 1.614], [6.644, 0.26, 4.138], [7.461, 8.949, 6.611], [8.119, 7.478, 4.027], [0.612, 0.655, 10.139], [0.05, 3.434, 6.671], [6.408, 9.15, 1.696], [5.861, 4.353, 7.132], [2.976, 4.321, 3.171], [1.108, 5.708, 0.391], [5.98, 2.021, 8.966], [5.365, 9.365, 8.827], [7.877, 0.051, 10.138]], "O": [[2.332, 8.034, 2.604], [4.135, 5.003, 10.102], [6.848, 3.426, 3.107], [4.139, 8.802, 7.378], [4.243, 3.669, 7.413], [1.574, 7.64, 5.185], [4.43, 2.845, 2.514], [8.984, 5.973, 3.18], [7.644, 1.412, 9.039], [9.572, 2.998, 2.817], [5.188, 0.707, 8.076], [3.118, 0.271, 1.804], [4.365, 5.459, 2.545], [9.381, 3.605, 5.242], [2.863, 1.581, 6.25], [6.397, 3.976, 5.545], [10.293, 6.809, 1.169], [4.909, 7.787, 9.61], [5.14, 2.227, 0.179], [8.259, 1.106, 3.891], [6.218, 9.57, 5.573], [2.302, 7.44, 0.082], [0.451, 9.601, 1.25], [8.187, 7.558, 5.823], [1.836, 5.412, 4.148], [0.273, 7.718, 8.29], [2.92, 6.44, 7.119], [1.859, 2.864, 3.2], [5.883, 0.401, 2.494], [8.47, 0.952, 1.256], [7.654, 3.555, 0.795], [1.034, 1.834, 1.066], [8.909, 9.892, 6.633], [1.881, 4.836, 1.689], [0.015, 6.095, 6.408], [8.041, 8.744, 0.814], [10.066, 4.302, 0.505], [6.733, 6.345, 4.02], [1.221, 5.383, 9.021], [4.268, 7.378, 4.828], [9.418, 4.205, 7.909], [8.669, 6.367, 9.372], [1.712, 4.118, 6.589], [3.903, 3.922, 4.711], [6.51, 5.931, 0.682], [1.133, 9.788, 6.951], [5.515, 1.496, 4.861], [7.431, 8.998, 3.275], [5.654, 6.125, 7.337], [0.138, 1.825, 8.774], [9.537, 10.013, 9.316], [9.787, 8.301, 3.896], [5.17, 7.968, 2.152], [6.914, 8.619, 8.236], [0.645, 0.674, 3.859], [2.057, 9.92, 9.711], [6.633, 3.668, 8.538], [0.166, 1.671, 6.13], [2.997, 9.971, 4.786], [6.055, 9.992, 0.074]], "Sc": [[4.143, 6.755, 0.795], [7.901, 4.632, 4.4], [5.546, 4.065, 1.08], [9.297, 9.884, 2.688], [6.596, 6.718, 9.126], [4.512, 0.31, 6.173], [0.663, 6.769, 3.183], [10.154, 8.177, 6.131], [3.059, 4.897, 8.492], [8.487, 5.524, 1.124], [8.761, 3.094, 9.401], [2.192, 8.47, 8.358], [9.675, 8.146, 10.101]]}}, "run_times": ["melt and quench on the learned potential PET-MAD-S 1.6 (with VASP's single points, to correct its pressure), 6 runs (100 atoms): 3,730 to 7,306 s each on 4 vCPUs (AMD EPYC, Intel Xeon).", "r²SCAN+rVV10 relaxation in VASP, 6 runs (100 atoms): 215 to 425 s each on 16 vCPUs (AMD EPYC, Intel Xeon).", "r²SCAN response to a field in VASP, 4 runs (100 atoms): 687 to 731 s each on 16 vCPUs (Intel Xeon).", "r²SCAN+rVV10 force constants in VASP, 4 runs (100 atoms): 423 to 716 s each on 16 vCPUs (AMD EPYC, Intel Xeon).", "r²SCAN+rVV10 elastic constants in VASP, 6 runs (100 atoms): 694 to 1,224 s each on 16 vCPUs (AMD EPYC, Intel Xeon).", "HSE06 levels in VASP, 4 runs (100 atoms): 109 to 946 s each on 16 vCPUs (AMD EPYC, Intel Xeon).", "r²SCAN optical spectrum in VASP, 4 runs (100 atoms): 476 to 707 s each on 16 vCPUs (AMD EPYC, Intel Xeon)."]}